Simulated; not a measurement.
{"formula": "AcRuTlH6", "space_group": "P3m1", "property": "spin–orbit splittings at the band edges", "method": {"name": "r²SCAN with spin–orbit coupling", "program": "dft", "known_error": "In our tests on 11 semiconductors with no atom heavier than tellurium, r²SCAN's split-off energies were typically 5% under the measured ones (in Carrier and Wei, arXiv:cond-mat/0403409), while its gaps are usually too narrow, and its spin splittings have had only one test against measurement (Sakano et al., arXiv:1205.3005)."}, "notes": ["The bands, and so the gap, were made self-consistent with spin–orbit coupling, with no atom moved.", "Coordinates of k are in the reciprocal axes of the conventional cell.", "The remaining notes are on the crystal's structure and ground state.", "The gap in r²SCAN is typically 20 to 30% too narrow, by our tests."], "structure": {"cell": {"a": 5.054, "c": 4.745}, "sites": [["Ac", "1a", 0, 0, 0], ["Ru", "1b", "1/3", "2/3", 0.3208], ["Tl", "1c", "2/3", "1/3", 0.5859], ["H", "3d", 0.1643, 0.8357, 0.5084], ["H", "3d", 0.488, 0.512, 0.1082]], "relaxed_in": "r²SCAN", "starting_structure": "a calculated one from the Alexandria database"}, "values": {"r²SCAN_gap_without_the_coupling_eV": 2.05, "r²SCAN_gap_with_the_coupling_eV": 2.01, "valence_top_at": "near k = (0.38, 0.24, 0)", "conduction_bottom_at": "near k = (0.42, 0.03, 0.19)", "valence_spin_splitting_meV": 44, "conduction_spin_splitting_meV": 29}, "ground_state": {"method": "r²SCAN", "program": "dft", "energy_above_hull_meV_per_atom": 0, "magnetic_order": "none"}, "notes_on_the_results": {"notes": ["Without the coupling, neither edge is a threefold level that lies clear of the other bands, so no split-off energy is given.", "Spins at the valence edge: the band's two branches lie 44 meV apart. The edge is a valley away from the k-points at which time reversal makes them meet, so it has no linear coefficient. Of such points the band comes nearest to the edge at M, 94 meV lower, near which its branches part by 2αk, with α of 0.22 eV Å along [2 1 −2], 0.17 along [0 1 0], and next to nothing at right angles to both.", "Spins at the conduction edge: the band's two branches lie 29 meV apart. The edge is a valley away from the k-points at which time reversal makes them meet, so it has no linear coefficient. Of such points the band comes nearest to the edge at Γ, 53 meV higher, near which its branches part by 2αk, with α of 0.40 eV Å across [0 0 1] and next to nothing along it."]}, "run_times": {"this_property": ["r²SCAN+SOC single point with band energies (9 atoms, 5×5×5 k-mesh, with a search for the band edges over many further k-points): 58 s on 16 vCPUs (Intel Xeon)."]}}